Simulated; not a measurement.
{"formula": "La2Ru2GaSn", "space_group": "Cm", "property": "Mössbauer parameters", "of": {"nucleus": "99Ru"}, "method": {"name": "r²SCAN", "program": "dft", "known_error": "In our tests its isomer shifts missed 11 measured ones by 0.06 mm/s on average, of a range of 1.9."}, "notes": ["The parameters are for atoms at rest. Velocities are for the γ ray of 89.4 keV. The coupling is eQVzz, for the excited level's tabulated quadrupole moment Q of +231 mb (Stone, IAEA, INDC(NDS)-0833, 2021). A site's number counts its element's sites in the structure's order.", "The isomer shift is against Ru metal, from the density at the nucleus by a straight line that is fitted to the measured shifts of 11 sites. Four of those are complex ions, which we calculated in salts of our own choice. We haven't compared this nucleus's calculated couplings with measured ones.", "Spin–orbit coupling is left out, which can move the gradients at and beside Sn. In our tests it moved some heavy elements' by next to nothing, and Bi's in Bi₂Se₃ by over half."], "values": {"sites": {"Ru1": {"isomer_shift_mm_per_s": -0.38, "quadrupole_coupling_mm_per_s": 1.37, "Vzz_1e21_V_per_m2": 17.6, "asymmetry": 0.53, "Vzz_axis": "along c"}, "Ru2": {"isomer_shift_mm_per_s": -0.33, "quadrupole_coupling_mm_per_s": 1.33, "Vzz_1e21_V_per_m2": 17.2, "asymmetry": 0.54, "Vzz_axis": "along c"}}, "mean_isomer_shift_mm_per_s": -0.35}, "structure": {"cell": {"a": 11.628, "b": 4.775, "c": 5.125, "beta": 105.2}, "sites": [["La", "2a", 0, 0, 0], ["La", "2a", 0.254, 0, 0.6576], ["Ru", "2a", 0.3088, 0, 0.1692], ["Ru", "2a", 0.9329, 0, 0.4683], ["Ga", "2a", 0.7217, 0, 0.1601], ["Sn", "2a", 0.5381, 0, 0.4997]], "relaxed_in": "r²SCAN", "starting_structure": "a calculated one from the Open Quantum Materials Database"}, "ground_state": {"method": "r²SCAN", "program": "dft", "energy_above_hull_meV_per_atom": 36, "magnetic_order": "none"}, "notes_on_the_results": {"notes": ["By Löwdin's projections, Ru1's d orbitals hold 7.50 electrons, and dxy + dx²−y² − (dxz + dyz)/2 − dz² is −0.05, with z along the axis of Vzz; Ru2's d orbitals hold 7.53 electrons, and dxy + dx²−y² − (dxz + dyz)/2 − dz² is −0.08, with z along the axis of Vzz. These counts move charge from anions to cations, so they compare only between sites with like neighbours, and to about 0.03 electron. A positive imbalance makes Vzz more positive, but uneven p orbitals, which aren't counted, often outweigh it."]}, "run_times": {"this_property": ["r²SCAN single point with electric field gradients, 2 runs (6 atoms): 35 s (1,620 k-points) and 55 s (3,120 k-points) on 16 vCPUs (AMD EPYC).", "r²SCAN single point (6 atoms, 750 k-points): 76 s on 4 vCPUs (AMD EPYC).", "Together these used 29 vCPU-minutes."]}}